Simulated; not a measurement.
{"formula": "NiFe2O4", "space_group": "Imma", "property": "the band gap in LAK, TASK, mTASK or HLE17, semilocal stand-ins for a hybrid", "method": {"name": "a meta-GGA made for gaps, starting from the crystal as relaxed in r²SCAN+U (U = 2.4 eV on Ni and 2.5 eV on Fe)", "program": "VASP 6.6.1", "settings": {"functional": "TASK"}, "run_in": "TASK", "in_general": "Each meta-GGA is self-consistent on the ground state's structure and magnetic order, without spin–orbit coupling. Against measured gaps, our mean signed errors for s–p semiconductors and for insulators over 4.5 eV were: TASK +0.1 and −0.5 eV, mTASK +0.4 and +0.5, LAK −0.2 and −2.4, HLE17 −0.3 and −1.7, and r²SCAN −0.6 and −2.5. All were low for oxides with empty d shells, and TASK averaged −0.7 in oxides and fluorides. VASP gives the levels, and our own scripts find the band edges. Any check in GPAW calls Libxc through a wrapper of our own for LAK and HLE17, and makes some of its PAW files afresh.", "caveats": ["The real crystal is a cubic inverse spinel, with Ni and Fe mixed on the octahedral sites. This is an ordered model of it, in Imma, whose a and b axes lie at 45° to the cube's."]}, "structure": {"cell": {"a": 5.931, "b": 5.904, "c": 8.333}, "sites": [["Ni", "4a", 0, 0, 0], ["Fe", "4c", 0.25, 0.25, 0.25], ["Fe", "4e", 0, 0.25, 0.6211], ["O", "8h", 0, 0.0145, 0.2481], ["O", "8i", 0.2411, 0.25, 0.0095]], "relaxed_in": "r²SCAN+U (U = 2.4 eV on Ni and 2.5 eV on Fe)", "starting_structure": "a calculated one from the Materials Project"}, "values": {"band_gap_in_TASK_in_eV": 1.07, "excess_of_the_least_direct_gap_over_the_band_gap_in_TASK_in_eV": 0.03}, "notes_on_the_results": {"notes": ["Band gap in TASK, by VASP, on the structure and in the magnetic order that r²SCAN+U gave: 1.07 eV, indirect, from the zone-boundary point k = (0, 0, 1) to Γ. Both edges belong to the minority spin. The least direct gap within one spin is 1.09 eV, at the zone-boundary point k = (0, 0, 1). Here k is in the reciprocal axes of the conventional cell.", "Band gap in r²SCAN+U itself, by our DFT code in the ground state: 1.70 eV, from the top of the valence bands at Γ in the majority spin to the bottom of the conduction bands at Γ in the other.", "Moments within atomic spheres in TASK: Ni 1.63 μB (r²SCAN+U has 1.64), Fe 3.74 to 3.98 μB (r²SCAN+U has 3.73 to 3.96)."]}, "run_times": {"this_calculation": ["VASP, TASK ground state and band-edge search, including its r²SCAN start (14 atoms, 4×4×4 k-mesh, spin-polarised): 15 min on 16 vCPUs (AMD EPYC)."]}}